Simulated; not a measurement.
{"material": "amorphous SiO₂/largely crystalline HfO₂ with an oxide layer of 50% In and 50% Nd", "family": "dipole layers between amorphous silica and largely crystalline hafnia", "design": {"dopant": "Nd", "codopant": "In", "share": 50}, "added_cations_1e14_per_cm2": {"In": 3.63, "Nd": 3.63}, "method": "Learned potentials made this structure. NEP89 quenched the two films, and PET-MAD relaxed them, and then, with every mass set to 25 u, melted the middle of the stack at 5000 K, held it at 3200 K for 4.5 ps, cooled it to 1400 K in 9 ps and then to 100 K, and relaxed it. r²SCAN in our DFT code at 500 eV (PAW, Γ point, dipole correction) then relaxed it for up to 12 steps, towards 0.12 eV/Å. Atoms tagged 0 stayed where the potentials put them, and those tagged 2 moved as one body. The undoped stacks' and crystalline oxides' values were calculated beforehand in our DFT code, with the same PAW files. A threshold shift is the vacuum step of a blank, which is the same stack with a layer of HfO₂, less this stack's. The learned potential is poor for open 4f shells, so it melted La in place of Nd, and only the DFT relaxation tells the two apart. There Nd is trivalent, with its 4f electrons held in the core, so their levels are left out of the gap.", "check_against_measurements": "This method missed its check: for six elements, differences between mean shifts were 0.32 V off, where 0.25 was allowed and predicting no change gives 0.44. That supports a large change's direction, and not its size. The other quantities are unchecked. No measured shift was compared for In. No measured shift was compared for Nd.", "limits": "There is no silicon channel, gate metal or fixed charge, and the layer was put at the interface by hand. The potentials have no explicit long-range electrostatics. PET-MAD's energies favour large dipoles more than r²SCAN's do, so it probably exaggerates differences between layers. The slab's free faces can set its gap. The melt's height is fixed by an assumed volume for each oxide, which the added thickness mostly repeats.", "note": "This is one small glass. Its step scatters from glass to glass by 0.6 to 1.2 V, depending on the layer, so only the mean of many is a prediction. A state's shares are as our DFT code divides it among the atoms, and another division would give other shares.", "caution": "Some of these results are doubtful; see the notes after them.", "zero_of_the_shifts": "The blank only adds HfO₂ to HfO₂, which should shift nothing, yet its vacuum step lies 0.26 ± 0.05 V from that of the stack with no layer, for an unknown cause. So the zero of these shifts is unsure by about that much, and those from the blank were mostly more negative than the measured ones.", "threshold_shift_of_all_cells_V": {"mean": -0.443, "standard_error": 0.072, "cells": 127, "mean_from_the_stack_with_no_layer": -0.181}, "r2SCAN": {"vacuum_step_hafnia_less_silica_eV": -1.022, "slab_gap_eV": 3.07, "highest_filled_state_shares": {"O": 0.94, "Si": 0.0, "Hf": 0.01, "Nd": 0.03, "In": 0.02}, "lowest_empty_state_shares": {"O": 0.54, "Si": 0.0, "Hf": 0.16, "Nd": 0.03, "In": 0.27}, "threshold_shift_V": -0.57, "largest_force_left_eV_per_angstrom": 0.532, "dopants": {"In": {"effective_coordination_number": 4.58, "oxygen_bond_angstrom": 2.142, "share_of_its_oxygens_on_Si": 0.0, "share_of_its_oxygens_on_Hf": 0.95}, "Nd": {"effective_coordination_number": 5.1, "oxygen_bond_angstrom": 2.34, "share_of_its_oxygens_on_Si": 0.24, "share_of_its_oxygens_on_Hf": 0.81}}, "Si_O_Si_bridges": 46, "oxygens_on_one_Si": 4, "O_O_bonds": 0}, "structure_from_the_learned_potentials": {"cell_angstrom": [10.5, 10.5, 29.0], "elements": "O O O Si O O Si O O Si Si Si O O Si Si O Si O Si O Si Si Si O O Si O Si O O O Si Si O O Si O O Si O O Si O O O O O O O O O O Si O Si Si O O Si O O O O O O O O Si O O O O O O O Hf Hf Hf Hf Hf Hf O Hf O Hf O O O O Hf O Hf O O O Hf O O Hf O O O O O O Hf Hf O O O O Hf Hf O O O O O O O O O O Hf O O O O O Hf Hf Hf Hf O Hf O Hf O O O O O Hf O O Nd In Nd O O O Nd In In O O O Nd O O O O In", "tags": "10010000100000111011110111110010001010000100001011110011000110000111010121122221211111121222112222112211111121212121211121222121221122221212122111111111111111111111", "positions_angstrom": [[1.239, 10.346, 12.707], [1.394, 6.51, 7.37], [8.62, 4.161, 5.113], [0.571, 6.425, 10.936], [8.257, 10.079, 8.652], [5.277, 7.773, 5.585], [3.845, 8.242, 6.152], [9.301, 0.424, 6.551], [5.014, 8.346, 10.104], [4.896, 7.31, 8.863], [1.675, 0.043, 8.738], [8.517, 4.153, 8.241], [9.757, 8.275, 7.284], [2.667, 0.768, 7.701], [8.417, 10.121, 10.309], [6.957, 2.298, 10.997], [5.646, 2.369, 11.954], [6.628, 7.547, 6.438], [4.38, 5.907, 9.533], [2.562, 0.133, 11.803], [4.047, 2.176, 9.858], [7.542, 7.749, 12.206], [4.367, 3.67, 6.156], [4.623, 8.245, 11.691], [9.857, 0.043, 10.909], [10.007, 5.211, 11.418], [8.423, 4.942, 11.137], [0.816, 7.277, 12.237], [2.022, 5.938, 5.988], [6.277, 7.185, 8.005], [8.051, 8.664, 10.968], [3.202, 4.806, 6.021], [3.911, 0.792, 6.691], [8.727, 9.536, 7.202], [6.508, 2.688, 9.474], [3.847, 7.892, 7.756], [10.268, 0.676, 12.396], [3.892, 2.138, 5.733], [4.679, 3.568, 7.745], [0.535, 7.675, 8.091], [0.061, 2.708, 6.282], [7.979, 3.433, 11.563], [7.195, 4.681, 5.783], [7.486, 8.92, 6.371], [1.434, 8.998, 8.334], [0.747, 5.16, 5.271], [9.138, 0.322, 13.483], [3.81, 9.864, 5.91], [0.061, 7.129, 9.56], [7.415, 0.762, 10.902], [6.004, 8.208, 12.537], [3.138, 1.613, 12.223], [7.202, 4.192, 7.321], [10.064, 4.243, 5.932], [9.528, 6.687, 16.42], [3.497, 5.615, 10.878], [5.148, 2.332, 8.673], [7.341, 6.294, 5.722], [0.371, 0.977, 8.537], [4.137, 2.598, 11.42], [2.219, 0.095, 10.239], [2.702, 7.331, 5.398], [9.688, 4.899, 7.384], [8.979, 2.593, 8.357], [5.714, 4.137, 5.305], [1.924, 5.584, 10.54], [3.772, 4.176, 11.59], [8.235, 5.01, 9.548], [9.943, 1.676, 7.406], [3.838, 6.825, 11.918], [5.21, 1.019, 7.687], [3.677, 9.488, 12.087], [9.933, 0.82, 23.887], [7.789, 1.429, 18.958], [1.083, 1.646, 18.114], [1.184, 3.213, 21.871], [2.937, 4.63, 22.353], [1.184, 1.967, 23.459], [8.19, 7.212, 23.462], [9.807, 0.482, 18.692], [6.436, 4.631, 22.352], [8.164, 8.273, 19.787], [2.871, 9.642, 20.271], [8.216, 6.272, 15.069], [8.299, 9.458, 18.16], [2.937, 0.332, 18.546], [6.79, 2.191, 15.851], [8.195, 8.461, 21.88], [0.401, 9.881, 15.476], [1.186, 5.74, 22.072], [9.937, 9.876, 22.365], [1.188, 8.462, 21.879], [1.235, 3.181, 19.672], [6.794, 7.39, 16.011], [9.94, 8.508, 23.842], [2.935, 8.51, 23.835], [8.185, 1.965, 23.457], [2.934, 3.263, 23.827], [1.664, 5.772, 15.199], [6.4, 0.03, 18.326], [9.934, 3.261, 23.833], [4.685, 0.492, 22.068], [10.028, 1.961, 20.03], [9.85, 9.631, 20.286], [6.43, 4.014, 20.025], [1.128, 9.69, 18.307], [2.82, 5.008, 16.58], [0.977, 1.139, 16.11], [4.687, 5.744, 22.064], [2.936, 4.328, 20.26], [6.433, 3.262, 23.823], [9.93, 7.21, 19.365], [2.934, 9.878, 22.361], [8.343, 3.171, 19.749], [2.94, 6.068, 23.881], [9.986, 4.468, 20.153], [8.188, 0.488, 22.073], [2.852, 1.861, 19.873], [3.042, 0.888, 16.535], [2.686, 7.112, 19.437], [2.935, 0.822, 23.883], [7.177, 4.756, 15.88], [1.183, 0.49, 22.074], [4.683, 3.218, 21.869], [6.435, 9.879, 22.361], [6.516, 7.134, 19.441], [6.437, 6.068, 23.88], [4.522, 9.339, 18.177], [8.191, 3.213, 21.871], [8.188, 5.741, 22.068], [8.516, 3.156, 15.895], [4.49, 3.135, 19.723], [4.684, 1.968, 23.453], [4.688, 7.214, 23.459], [9.936, 6.066, 23.885], [9.937, 4.628, 22.357], [1.352, 4.482, 17.998], [1.187, 7.213, 23.463], [4.413, 3.931, 17.867], [6.438, 8.51, 23.833], [4.18, 6.464, 16.85], [4.686, 8.466, 21.876], [6.433, 0.821, 23.881], [1.21, 8.305, 19.782], [9.114, 4.531, 14.374], [0.187, 2.739, 15.304], [8.448, 9.809, 15.384], [4.946, 8.42, 16.132], [0.765, 4.061, 13.534], [9.374, 1.148, 16.77], [3.362, 3.504, 15.419], [6.247, 10.132, 16.374], [1.528, 8.088, 14.346], [10.112, 5.591, 18.085], [4.749, 2.228, 16.265], [3.518, 8.628, 14.79], [6.525, 9.649, 20.2], [0.196, 2.216, 12.356], [6.143, 5.574, 17.685], [8.355, 7.795, 13.614], [8.721, 3.943, 17.834], [4.944, 1.446, 18.514], [7.547, 6.143, 11.801], [4.527, 8.01, 19.806]]}, "structure_after_r2SCAN": {"cell_angstrom": [10.5, 10.5, 29.0], "elements": "O O O Si O O Si O O Si Si Si O O Si Si O Si O Si O Si Si Si O O Si O Si O O O Si Si O O Si O O Si O O Si O O O O O O O O O O Si O Si Si O O Si O O O O O O O O Si O O O O O O O Hf Hf Hf Hf Hf Hf O Hf O Hf O O O O Hf O Hf O O O Hf O O Hf O O O O O O Hf Hf O O O O Hf Hf O O O O O O O O O O Hf O O O O O Hf Hf Hf Hf O Hf O Hf O O O O O Hf O O Nd In Nd O O O Nd In In O O O Nd O O O O In", "tags": "10010000100000111011110111110010001010000100001011110011000110000111010121122221211111121222112222112211111121212121211121222121221122221212122111111111111111111111", "positions_angstrom": [[1.275, 10.493, 12.72], [1.394, 6.51, 7.37], [8.62, 4.161, 5.113], [0.599, 6.323, 10.839], [8.257, 10.079, 8.652], [5.277, 7.773, 5.585], [3.845, 8.242, 6.152], [9.301, 0.424, 6.551], [4.978, 8.314, 10.129], [4.896, 7.31, 8.863], [1.675, 0.043, 8.738], [8.517, 4.153, 8.241], [9.757, 8.275, 7.284], [2.667, 0.768, 7.701], [8.381, 9.996, 10.282], [6.985, 2.177, 10.966], [5.691, 2.34, 11.939], [6.628, 7.547, 6.438], [4.436, 5.865, 9.485], [2.604, 0.157, 11.782], [4.056, 2.197, 9.86], [7.558, 7.619, 12.07], [4.367, 3.67, 6.156], [4.586, 8.206, 11.744], [9.823, -0.194, 10.941], [10.107, 5.053, 11.224], [8.517, 4.771, 11.118], [0.802, 7.136, 12.171], [2.022, 5.938, 5.988], [6.277, 7.185, 8.005], [7.958, 8.489, 10.769], [3.202, 4.806, 6.021], [3.911, 0.792, 6.691], [8.727, 9.536, 7.202], [6.532, 2.594, 9.458], [3.847, 7.892, 7.756], [10.351, 0.794, 12.149], [3.892, 2.138, 5.733], [4.679, 3.568, 7.745], [0.535, 7.675, 8.091], [0.061, 2.708, 6.282], [8.062, 3.265, 11.496], [7.195, 4.681, 5.783], [7.486, 8.92, 6.371], [1.434, 8.998, 8.334], [0.747, 5.16, 5.271], [9.24, 0.853, 13.33], [3.81, 9.864, 5.91], [0.051, 7.105, 9.534], [7.389, 0.621, 10.927], [6.034, 8.043, 12.485], [3.163, 1.645, 12.2], [7.202, 4.192, 7.321], [10.064, 4.243, 5.932], [9.916, 6.205, 15.714], [3.524, 5.588, 10.798], [5.148, 2.332, 8.673], [7.341, 6.294, 5.722], [0.371, 0.977, 8.537], [4.192, 2.606, 11.418], [2.219, 0.067, 10.236], [2.702, 7.331, 5.398], [9.688, 4.899, 7.384], [8.979, 2.593, 8.357], [5.714, 4.137, 5.305], [1.965, 5.525, 10.418], [3.775, 4.172, 11.581], [8.178, 4.971, 9.561], [9.943, 1.676, 7.406], [3.776, 6.794, 11.841], [5.21, 1.019, 7.687], [3.767, 9.567, 12.048], [10.188, 0.191, 23.126], [8.001, 0.848, 18.244], [1.379, 1.024, 17.375], [1.439, 2.584, 21.11], [3.192, 4.002, 21.591], [1.439, 1.339, 22.698], [8.445, 6.584, 22.701], [10.078, -0.097, 17.91], [6.691, 4.003, 21.59], [8.433, 7.693, 19.001], [3.09, 9.042, 19.526], [8.477, 5.866, 14.453], [8.541, 8.94, 17.36], [3.177, -0.267, 17.807], [7.102, 1.565, 15.107], [8.45, 7.833, 21.118], [0.388, 9.395, 15.018], [1.441, 5.112, 21.31], [10.192, 9.248, 21.604], [1.442, 7.834, 21.117], [1.497, 2.559, 18.931], [7.022, 6.759, 15.517], [10.195, 7.88, 23.08], [3.19, 7.882, 23.074], [8.44, 1.337, 22.696], [3.189, 2.634, 23.066], [1.991, 5.303, 14.71], [6.61, -0.553, 17.652], [10.19, 2.633, 23.071], [4.94, -0.136, 21.307], [10.274, 1.363, 19.248], [10.097, 9.048, 19.514], [6.69, 3.453, 19.289], [1.41, 9.054, 17.55], [3.191, 4.43, 16.002], [1.232, 0.666, 15.336], [4.942, 5.116, 21.302], [3.207, 3.722, 19.505], [6.688, 2.633, 23.062], [10.169, 6.614, 18.62], [3.188, 9.25, 21.6], [8.591, 2.589, 18.976], [3.195, 5.439, 23.119], [10.255, 3.857, 19.41], [8.442, -0.14, 21.311], [3.115, 1.256, 19.143], [3.279, 0.367, 15.768], [2.903, 6.484, 18.688], [3.19, 0.194, 23.122], [7.478, 4.222, 15.07], [1.438, -0.138, 21.313], [4.938, 2.59, 21.107], [6.69, 9.251, 21.599], [6.809, 6.525, 18.659], [6.692, 5.44, 23.118], [4.756, 8.738, 17.503], [8.446, 2.584, 21.109], [8.443, 5.113, 21.307], [8.813, 2.622, 15.008], [4.758, 2.528, 18.994], [4.939, 1.34, 22.692], [4.943, 6.586, 22.697], [10.191, 5.438, 23.123], [10.192, 3.999, 21.595], [1.634, 3.862, 17.299], [1.442, 6.585, 22.702], [4.75, 3.34, 17.158], [6.693, 7.882, 23.071], [4.508, 5.897, 16.331], [4.941, 7.838, 21.115], [6.688, 0.193, 23.12], [1.451, 7.7, 19.036], [9.487, 4.194, 13.715], [0.616, 2.408, 14.697], [8.515, 9.683, 14.827], [5.177, 7.802, 15.498], [1.148, 3.807, 13.04], [9.64, 0.854, 16.108], [3.762, 3.066, 14.7], [6.368, 9.592, 15.686], [1.551, 7.555, 14.284], [10.389, 4.982, 17.339], [5.041, 1.636, 15.51], [3.68, 8.038, 14.221], [6.796, 9.032, 19.463], [0.367, 2.186, 11.663], [6.493, 4.897, 16.988], [8.499, 7.795, 13.355], [8.892, 3.454, 17.098], [5.177, 0.855, 17.791], [7.671, 5.954, 11.903], [4.779, 7.311, 19.028]]}, "notes_on_the_results": {"known_limit": "Where our DFT code holds a lanthanide's 4f shell in the core, it uses pslibrary's PAW files with an added f projector. That projector was set by agreement with VASP, so a repeat in VASP isn't wholly independent. "}, "run_times": ["melt and quench of 2 cells with the learned potential PET-MAD, 64 runs (164 atoms): 2,757 to 4,960 s each on 4 vCPUs (AMD EPYC, Intel Xeon).", "r²SCAN relaxation in our DFT code, 127 runs (164 atoms): 118 to 1,465 s each on 16 vCPUs (AMD EPYC, Intel Xeon).", "HSE06 single point in our DFT code, 4 runs (164 atoms): 840 to 1,235 s each on 16 vCPUs (Intel Xeon)."]}